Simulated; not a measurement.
{"formula": "V2B3", "space_group": "Cmcm", "property": "surface energy and work function", "of": {"face": "(1 3 1)", "termination": "B, with B at 0.13 Å and VB at 0.25 Å beneath it as cut"}, "method": {"name": "r²SCAN on a slab", "program": "dft", "known_error": "In our r²SCAN tests, work functions were 0.2 eV too low on average and up to 0.7 (37 faces of 16 crystals), and five elements' mean surface energies within 21% of measurement; compounds' are untested."}, "notes": ["The surface stress is rough: in our test on one face of a metal, it went from 0.8 to 1.9 N/m with the mesh and the thickness.", "The slab is bare and stoichiometric. A learned potential (PET-OMat) chose its cut and starting positions, from which r²SCAN relaxed it. A reconstruction may have been missed, and no other thickness was tried."], "values": {"surface_energy_J_per_m2": 2.82, "work_function_eV": 4.68, "tensile_surface_stress_averaged_over_directions_N_per_m": 3.9, "outer_atoms_move_out_from_slab_middle_A": {"B": -0.05}}, "structure": {"cell": {"a": 3.022, "b": 18.337, "c": 2.97}, "sites": [["V", "4c", 0, 0.0706, 0.25], ["V", "4c", 0, 0.7949, 0.25], ["B", "4c", 0, 0.3823, 0.25], ["B", "4c", 0, 0.4764, 0.25], ["B", "4c", 0, 0.669, 0.25]], "relaxed_in": "r²SCAN", "starting_structure": "a measured one from the Crystallography Open Database", "slab": {"atoms": 60, "thickness_A": 12.0, "surface_cell": {"a": 4.24, "b": 9.76, "gamma": 84.1}}}, "ground_state": {"method": "r²SCAN", "program": "dft", "energy_above_hull_meV_per_atom": 0, "magnetic_order": "none"}, "notes_on_the_results": {"notes": ["The cut breaks 43.8 V–B (2.20 to 2.35 Å), 31.6 V–V (2.68 to 3.02 Å) and 7.3 B–B (1.72 to 1.76 Å) bonds per nm², for the two new faces together."]}, "run_times": {"this_property": ["The learned potential PET-OMat, first guess at the structure, which DFT may not use (10 atoms): 11 s on 4 vCPUs (Intel Xeon).", "The learned potential PET-OMat, screening and relaxations of candidate slabs, 3 runs (at most 112 atoms): from 34 s (1 face) to 3.0 min (14 faces) on 16 vCPUs (AMD EPYC), summing to 4.7 min.", "r²SCAN relaxation in a fixed cell, 3 runs (cell with vacuum): from 32 s (20 atoms, 156 k-points, 4 steps) to 4.3 min (60 atoms, 36 k-points, 5 steps) on 16 vCPUs, summing to 7.4 min.", "r²SCAN single point, 6 runs: from 11 s (10 atoms, 2,736 k-points) to 85 s (60 atoms, 78 k-points, cell with vacuum) on 16 vCPUs (AMD EPYC), summing to 3.4 min.", "Together these used 4.2 vCPU-hours.", "These runs were for 3 cuts of its faces together."]}}